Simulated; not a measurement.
{"formula": "MnSiO3", "space_group": "I4_1/a", "property": "Bader charges", "method": {"name": "r²SCAN+U (U = 1.7 eV on Mn), with Bader's analysis of the density", "program": "our DFT code", "known_error": "In our tests on over 100 crystals, our DFT code's and VASP's mean charges of an element differed by 0.01 e in the median, and by about 0.3 e at most, in perchlorates, where our DFT code's match a calculation with all the electrons."}, "notes": ["Sites are numbered by element in the order of the structure's list, and are given only where an element's atoms differ by 0.05 e or more.", "A Bader charge is not an oxidation state: in a salt it's usually smaller, and in an alloy it also counts how the atoms share the space.", "Our own script averages the atoms' charges, and gives any maximum of the density on a bond between two like atoms of a non-metal or metalloid to those atoms.", "The remaining notes are on the crystal's structure and ground state.", "In our tests on oxides of divalent Mn or Ni, the gap in r²SCAN with a U was mostly too narrow, by up to 1.8 eV.", "r²SCAN+U can choose the wrong magnetic order, or give one to a crystal that really has none."], "caution": "The crystal's structure or ground state is in some doubt; see the notes after the results.", "values": {"mean_charges_e": {"Mn": 1.58, "Si": 3.32, "O": -1.63}, "charges_of_unlike_sites_e": {"O1": -1.6, "O2": -1.66, "O3": -1.67, "O4": -1.6, "O5": -1.66, "O6": -1.6}, "mean_basin_volumes_Å3": {"Mn": 9.7, "Si": 2.8, "O": 12.7}}, "structure": {"origin_choice": 2, "cell": {"a": 11.784, "c": 11.636}, "sites": [["Mn", "8c", 0, 0, 0], ["Mn", "8e", 0, 0.25, 0.3736], ["Mn", "16f", 0.126, 0.0082, 0.2411], ["Si", "4a", 0, 0.25, 0.125], ["Si", "4b", 0, 0.25, 0.625], ["Si", "8d", 0, 0, 0.5], ["Si", "16f", 0.1266, 0.0141, 0.7402], ["O", "16f", 0.03, 0.0627, 0.8268], ["O", "16f", 0.0342, 0.1469, 0.5355], ["O", "16f", 0.0474, 0.4589, 0.3634], ["O", "16f", 0.0655, 0.3333, 0.0341], ["O", "16f", 0.1403, 0.4728, 0.5567], ["O", "16f", 0.1703, 0.0401, 0.0462]], "relaxed_in": "r²SCAN+U (U = 1.7 eV on Mn)", "starting_structure": "a calculated one from the Materials Project"}, "ground_state": {"method": "r²SCAN+U", "program": "our DFT code", "energy_above_hull_meV_per_atom": 63, "magnetic_order": "ferrimagnetic"}, "notes_on_the_results": {"notes": ["The remaining notes are on the crystal's structure and ground state.", "The crystal lies 63 meV per atom above another structure of this formula, a measured one (COD 1544673) in space group P-1.", "Its opposed Mn moments are equal, as in an antiferromagnet, and it counts as ferrimagnetic only because no symmetry relates their sites."]}, "run_times": {"this_property": ["Our DFT code, r²SCAN+U single point with Bader charges (80 atoms, 4×4×4 k-mesh, spin-polarised): 5.8 min on 16 vCPUs (Intel Xeon)."]}}